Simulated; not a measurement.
{"formula": "Li2GeO3", "space_group": "Cmc2_1", "property": "Raman spectrum", "method": {"name": "harmonic modes at Γ, from force constants, Born charges and Raman tensors by perturbation theory in r²SCAN, with Placzek's formula for a powder's areas at 532 nm and 300 K, off resonance", "program": "The DFT code, with our own scripts for the modes, their symmetries and their areas", "known_error": "In our tests on 40 insulators, half of 110 measured Raman lines were met within 1.4%, and nine in ten within 7%; the line of largest area was the one that is measured strongest in 8 of 10 crystals (whose spectra we took from memory), and no efficiency was set against a measured one."}, "notes": ["Strongest means of largest area. Widths aren't calculated, and a narrow line may stand taller.", "Only a few kinds of bond are examined in naming a mode's motion, so it may also stretch others.", "Stability away from Γ wasn't calculated.", "The remaining notes are on the crystal's structure and ground state.", "The gap in r²SCAN is typically 20 to 30% too narrow, by our tests."], "caution": "The crystal's structure or ground state is in some doubt; see the notes after the results.", "values": {"lines_allowed_by_symmetry": 33, "strongest_line_cm-1": 810, "strongest_line_percent_of_area": 31, "strongest_line_efficiency_1e-9_per_cm_per_sr": 65, "total_efficiency_1e-9_per_cm_per_sr": 210, "lines": [{"frequency_cm-1": 155, "symmetry": "A2", "area_percent_of_strongest": 9, "kinetic_energy_and_motion": "Ge 62%, O 32%"}, {"frequency_cm-1": 173, "symmetry": "A1", "area_percent_of_strongest": 6, "kinetic_energy_and_motion": "Ge 52%, O 38%"}, {"frequency_cm-1": 242, "symmetry": "A2", "area_percent_of_strongest": 1, "kinetic_energy_and_motion": "O 89%"}, {"frequency_cm-1": 252, "symmetry": "B1", "area_percent_of_strongest": 1, "kinetic_energy_and_motion": "O 87%"}, {"frequency_cm-1": 255, "symmetry": "B2", "area_percent_of_strongest": 3, "kinetic_energy_and_motion": "Ge 72%, O 23%"}, {"frequency_cm-1": 266, "symmetry": "A1", "area_percent_of_strongest": 20, "kinetic_energy_and_motion": "O 38%, Ge 32%, Li 29%"}, {"frequency_cm-1": 287, "symmetry": "B2", "area_percent_of_strongest": "<1", "kinetic_energy_and_motion": "O 54%, Ge 24%, Li 21%"}, {"frequency_cm-1": 295, "symmetry": "A2", "area_percent_of_strongest": 10, "kinetic_energy_and_motion": "O 63%, Li 25%"}, {"frequency_cm-1": 304, "symmetry": "B1", "area_percent_of_strongest": 8, "kinetic_energy_and_motion": "O 76%, Li 23%"}, {"frequency_cm-1": 324, "symmetry": "A2", "area_percent_of_strongest": "<1", "kinetic_energy_and_motion": "O 55%, Li 45%"}, {"frequency_cm-1": 346, "symmetry": "A1", "area_percent_of_strongest": 3, "kinetic_energy_and_motion": "Li 71%, O 17%"}, {"frequency_cm-1": 368, "symmetry": "B2", "area_percent_of_strongest": 1, "kinetic_energy_and_motion": "Li 85%"}, {"frequency_cm-1": 368, "symmetry": "B1", "area_percent_of_strongest": 1, "kinetic_energy_and_motion": "Li 66%, O 33%"}, {"frequency_cm-1": 372, "symmetry": "A2", "area_percent_of_strongest": "<1", "kinetic_energy_and_motion": "O 53%, Li 45%"}, {"frequency_cm-1": 392, "symmetry": "B2", "area_percent_of_strongest": 2, "kinetic_energy_and_motion": "O 72%, Li 21%"}, {"frequency_cm-1": 396, "symmetry": "A1", "area_percent_of_strongest": 5, "kinetic_energy_and_motion": "O 63%, Ge 19%, Li 17%"}, {"frequency_cm-1": 406, "symmetry": "B1", "area_percent_of_strongest": 2, "kinetic_energy_and_motion": "O 70%, Ge 18%"}, {"frequency_cm-1": 437, "symmetry": "A1", "area_percent_of_strongest": 6, "kinetic_energy_and_motion": "Li 75%, O 24%"}, {"frequency_cm-1": 453, "symmetry": "A2", "area_percent_of_strongest": "<1", "kinetic_energy_and_motion": "Li 77%, O 22%"}, {"frequency_cm-1": 461, "symmetry": "B1", "area_percent_of_strongest": 7, "kinetic_energy_and_motion": "Li 84%"}, {"frequency_cm-1": 494, "symmetry": "A1", "area_percent_of_strongest": 64, "kinetic_energy_and_motion": "O 72%, Li 16%"}, {"frequency_cm-1": 497, "symmetry": "B2", "area_percent_of_strongest": 10, "kinetic_energy_and_motion": "Li 77%, O 17%"}, {"frequency_cm-1": 503, "symmetry": "A2", "area_percent_of_strongest": "<1", "kinetic_energy_and_motion": "Li 91%"}, {"frequency_cm-1": 503, "symmetry": "A1", "area_percent_of_strongest": 12, "kinetic_energy_and_motion": "Li 72%, O 26%"}, {"frequency_cm-1": 504, "symmetry": "B2", "area_percent_of_strongest": 2, "kinetic_energy_and_motion": "Li 75%, O 20%"}, {"frequency_cm-1": 504, "symmetry": "B1", "area_percent_of_strongest": 3, "kinetic_energy_and_motion": "Li 91%"}, {"frequency_cm-1": 562, "symmetry": "B2", "area_percent_of_strongest": 3, "kinetic_energy_and_motion": "O 80%, Ge 17%; stretches Ge–O"}, {"frequency_cm-1": 680, "symmetry": "A1", "area_percent_of_strongest": 7, "kinetic_energy_and_motion": "O 94%; stretches Ge–O"}, {"frequency_cm-1": 721, "symmetry": "B2", "area_percent_of_strongest": "<1", "kinetic_energy_and_motion": "O 88%; stretches Ge–O"}, {"frequency_cm-1": 795, "symmetry": "B2", "area_percent_of_strongest": 4, "kinetic_energy_and_motion": "O 97%; stretches Ge–O"}, {"frequency_cm-1": 809, "symmetry": "B1", "area_percent_of_strongest": 17, "kinetic_energy_and_motion": "O 79%, Ge 21%; stretches Ge–O"}, {"frequency_cm-1": 809, "symmetry": "A2", "area_percent_of_strongest": 15, "kinetic_energy_and_motion": "O 79%, Ge 21%; stretches Ge–O"}, {"frequency_cm-1": 810, "symmetry": "A1", "area_percent_of_strongest": 100, "kinetic_energy_and_motion": "O 91%; stretches Ge–O"}], "optical_modes_by_where_symmetry_allows_them": {"Raman": "8A2", "Raman and infrared": "9A1 + 7B1 + 9B2"}, "mean_electronic_permittivity": 2.86}, "structure": {"cell": {"a": 9.583, "b": 5.449, "c": 4.852}, "sites": [["Li", "8b", 0.1755, 0.158, 0], ["Ge", "4a", 0, 0.3209, 0.4912], ["O", "4a", 0, 0.3655, 0.8621], ["O", "8b", 0.1532, 0.1813, 0.3974]], "relaxed_in": "r²SCAN", "starting_structure": "a measured one from the Crystallography Open Database"}, "ground_state": {"method": "r²SCAN", "program": "dft", "energy_above_hull_meV_per_atom": 5, "magnetic_order": "none"}, "notes_on_the_results": {"notes": ["A spectrum might not resolve the strongest and the lines at 808.9 and 808.9 cm⁻¹. As one line, they would have an efficiency of 85.9 × 10⁻⁹ per cm and steradian, but only vibrations that symmetry makes equal count as one line here.", "In the vibration at 810 cm⁻¹, with the largest move of an atom taken as 0.1 Å, the first-order changes of length include −0.01 to +0.11 Å for Ge–O (1.72 to 1.82 Å long, and changing most at 1.72) and −0.05 to 0.00 Å for Li–O (1.93 to 2.13 Å long, and changing most at 1.93).", "For the three strongest lines, the sites with at least 15% of the kinetic energy are: O2 (91%) in the A1 line at 810 cm⁻¹; O1 (71%) and Li (16%) in the A1 line at 494 cm⁻¹; O2 (36%), Ge (32%) and Li (29%) in the A1 line at 266 cm⁻¹. An element's sites are numbered in the structure's order.", "Polar modes are given at their transverse frequencies, with only the Raman area that is scattered within about 15 cm⁻¹ of those. Their longitudinal and oblique waves scatter at other frequencies, up to 903 cm⁻¹, and are left out of the lines, the total and the shares.", "The remaining notes are on the crystal's structure and ground state.", "The crystal lies 5 meV per atom above another structure of this formula, one built by analogy with a form of Li₂SnO₃, in space group C2/c."]}, "run_times": {"this_property": ["r²SCAN DFPT Γ-point phonons, permittivity and Born charges with their ground state (12 atoms, 96 k-points, further k-points of its own for the field's response): 35 s on 4 vCPUs (AMD EPYC 9R45).", "r²SCAN DFPT Raman tensors and χ⁽²⁾ with their ground state (12 atoms, 36 k-points, 80-point k-mesh for the density and further k-points of its own for the field's response): 26 s on 16 vCPUs (Intel Xeon).", "Together these used 9.3 vCPU-minutes."]}}